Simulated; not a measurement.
{"formula": "C10H6Ag2N10O6", "space_group": "C2/c", "property": "spin–orbit splittings at the band edges", "method": {"name": "r²SCAN with spin–orbit coupling", "program": "dft", "known_error": "In our tests on 11 semiconductors with no atom heavier than tellurium, r²SCAN's split-off energies were typically 5% under the measured ones (in Carrier and Wei, arXiv:cond-mat/0403409), while its gaps are usually too narrow, and its spin splittings have had only one test against measurement (Sakano et al., arXiv:1205.3005)."}, "notes": ["The bands, and so the gap, were made self-consistent with spin–orbit coupling, with no atom moved.", "The crystal has an inversion, which with time reversal keeps every level twofold, so no band's spins are split.", "Coordinates of k are in the reciprocal axes of the conventional cell.", "The remaining notes are on the crystal's structure and ground state.", "r²SCAN+rVV10 puts Cu's and Ag's filled d levels too high, so such a compound's gap is typically 0.6 to 1.1 eV too narrow, and can close."], "values": {"r²SCAN_gap_without_the_coupling_eV": 0.84, "r²SCAN_gap_with_the_coupling_eV": 0.83, "valence_top_at": "Γ", "conduction_bottom_at": "near k = (0.5, 0.5, −0.04)", "valence_spin_splitting_meV": 0, "valence_spin_splitting_coefficient_α_eV_Å": 0, "conduction_spin_splitting_meV": 0, "conduction_spin_splitting_coefficient_α_eV_Å": 0}, "structure": {"cell": {"a": 11.023, "b": 9.008, "c": 15.38, "beta": 103.96}, "sites": [["Ag", "8f", 0.2267, 0.1465, 0.3695], ["C", "8f", 0.0005, 0.2782, 0.0725], ["C", "8f", 0.0014, 0.1287, 0.0347], ["C", "8f", 0.0032, 0.4442, 0.8653], ["C", "8f", 0.1019, 0.3734, 0.0789], ["C", "8f", 0.1033, 0.4602, 0.3705], ["O", "8f", 0.1235, 0.1412, 0.6492], ["O", "8f", 0.1452, 0.0687, 0.2199], ["O", "8f", 0.14, 0.1379, 0.7931], ["N", "8f", 0.0944, 0.0383, 0.4631], ["N", "8f", 0.0964, 0.0935, 0.9983], ["N", "8f", 0.0991, 0.4883, 0.6093], ["N", "8f", 0.1018, 0.3219, 0.4015], ["N", "8f", 0.1355, 0.072, 0.7215], ["H", "8f", 0.0047, 0.3309, 0.8416], ["H", "8f", 0.1853, 0.3379, 0.0594], ["H", "8f", 0.187, 0.4964, 0.3512]], "relaxed_in": "r²SCAN+rVV10", "starting_structure": "a measured one from the Crystallography Open Database"}, "ground_state": {"method": "r²SCAN+rVV10", "program": "dft", "energy_above_hull_meV_per_atom": 545, "magnetic_order": "none"}, "notes_on_the_results": {"notes": ["Without the coupling, neither edge is a threefold level that lies clear of the other bands, so no split-off energy is given."]}, "run_times": {"this_property": ["r²SCAN single point, 2 runs (68 atoms): 11 s (16 k-points) and 18 s (64 k-points) on 16 vCPUs (AMD EPYC).", "r²SCAN single point with band energies, 2 runs (68 atoms, 36 k-points): 15 s (bands at 21 k-points) and 42 s (bands at 75 k-points) on 16 vCPUs (AMD EPYC).", "r²SCAN+SOC single point with band energies (68 atoms, 24 k-points, with a search for the band edges over many further k-points): 52 s on 16 vCPUs (AMD EPYC).", "Together these used 37 vCPU-minutes."]}}